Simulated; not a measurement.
{"material": "ZnO with Mg on 50% of the cation sites, stress-free", "series": ["ZnO with n Mg on cation sites, in a cell of 48 formula units, stress-free: the number n changes", "Wurtzites with 24 Mg on cation sites, in a cell of 48 formula units, stress-free: the host changes", "ZnO with 24 X on cation sites, in a cell of 48 formula units, stress-free: the element X changes", "ZnO with 24 Mg on cation sites, in a cell of 48 formula units, stress-free: the dopants' arrangement changes"], "method": "Plane-wave PAW DFT in our DFT code, with static nuclei, in a neutral periodic cell of 48 formula units, Zn24Mg24O48. Structures were searched with the learned potential PET-MAD, which also proposed the steps, and relaxed on r²SCAN+rVV10's forces at the k-point (¼, ¼, ¼). Values in r²SCAN, PBEsol and LDA are each relaxed again in that functional, on its own lattice, and HSE06's are single points on the r²SCAN+rVV10 structures. Energies, gaps and charges are taken on four k-points that include Γ, after a search for lower electronic states, which also tries spin in the main method, and in the others if the gap is narrow. A gap is between the last filled and the first empty level there, a defect's included. The smooth cutoff is centred at 570 eV, or 510 eV in HSE06. The cell's size and c/a are free, and it keeps its hexagonal shape. The cations are in one fixed quasi-random arrangement. Coordinations are Hoppe's effective ones, with their weighted bond lengths. The dopants' and vacancies' sites aren't searched again in the reversed state, so it can differ in energy. Uniform reversal is a climbing elastic band on which the columns of atoms along c are held in step. The atoms are otherwise free. A barrier is its top over the starting state. That top wasn't tested for a second unstable direction, so a lower way may lie beside it. The polarisation is half the charge that a reversal moves along c, by Berry phases. Those phases, and the images' and the reversed state's energies, are at (¼, ¼, ¼). The steepest slope is the field along c at which the band's own path would run downhill throughout. Nothing is relaxed in a field, so it only estimates the intrinsic coercive field. Real films switch by nuclei and moving walls, at lower fields. The free path holds no atoms, and its barrier depends on the cell's size. It was searched with PET-MAD, on which its way between the saddles rests. The other methods have only the saddle that is highest in the main one.", "known_errors": ["The checks against measurements give mean differences, for r²SCAN+rVV10 unless another method is named. Our marks were set beforehand. A value's is in brackets, and changes between compositions or stresses have to be within 50% of their size, with 80% going the right way.", "The polarisation, against the remanent one of AlScN, AlBN, AlYN, AlGdN, GaScN and ZnMgO films: 7% off on 15 values (mark 10%); the changes are 37% off; 6 of 6 go the right way. This met our marks.", "The steepest slope of a uniform reversal's energy against its polarisation, in stress-free cells, against alloy films' coercive fields: 4.0 times as large on 9 values (mark 50%). This missed our marks. In clamped AlScN it's 6 times. Films switch by nuclei and moving walls.", "That slope's relative changes, against those of coercive fields: the changes are 39% off; 12 of 14 go the right way. This met our marks.", "Barriers have no measured values. Other dopants weren't checked, nor the effects of vacancies.", "VASP's r²SCAN+rVV10 differs by 1% on 6 barriers (of 228 meV per formula unit on average).", "In undoped crystals, on 24 barriers (of 409 meV per formula unit on average), the differences from the RPA are 3% for r²SCAN+rVV10, 4% for r²SCAN, 8% for PBEsol, 4% for LDA and 2% for HSE06.", "The free path is searched twice, the second time harder, and the lower sound one is kept. ", "Our DFT code warns that the Berry phases' mesh is coarse, but 2×2×4 k-points changed 7 polarisations by 0.2% at most.", "Another quasi-random arrangement of the dopants changed 12 uniform barriers by 4% on average, and 19 meV per formula unit at most."], "starting_state": {"r²SCAN+rVV10": {"a_A": 3.247, "c_A": 5.132, "c_over_a": 1.581, "mean_u": 0.3854, "least_and_most_buckling_of_a_column_A": [0.58, 0.59], "volume_per_cation_site_A3": 23.43, "by_element": {"Zn": {"coordination": 4.0, "bond_A": 1.974, "bader_charge_e": 1.27}, "Mg": {"coordination": 4.0, "bond_A": 1.963, "bader_charge_e": 1.73}, "O": {"coordination": 4.0, "bond_A": 1.968, "bader_charge_e": -1.5}}}, "gap_eV": {"r²SCAN+rVV10": 2.44, "HSE06": 3.71}}, "uniform_reversal": {"by the layered hexagonal structure": {"motion": "Each buckled layer flattens, and buckles the other way.", "barrier_meV_per_formula_unit": {"r²SCAN+rVV10": 31.0, "r²SCAN": 37.6, "PBEsol": 35.4, "LDA": 31.7, "HSE06": 45.4}, "polarisation_uC_per_cm2": {"r²SCAN+rVV10": 80.6, "r²SCAN": 80.6, "PBEsol": 80.6, "LDA": 82.7}, "steepest_slope_as_a_field_there_and_back_MV_per_cm": {"r²SCAN+rVV10": [9.2, 9.3], "r²SCAN": [10.4, 10.5], "PBEsol": [9.5, 9.6], "LDA": [9.2, 9.3]}, "reversed_state's_energy_meV_per_formula_unit": {"r²SCAN+rVV10": 0.0, "r²SCAN": 0.0, "PBEsol": 0.0, "LDA": 0.0}, "r²SCAN+rVV10": {"anions'_mean_travel_against_the_cations_A": 1.177, "effective_charge_of_an_anion_over_that_travel_e": -2.0, "images": {"charge_switched_uC_per_cm2": [0.0, 6.5, 14.3, 24.3, 37.5, 58.4, 80.6, 102.8, 123.7, 137.0, 147.0, 154.7, 161.2], "energy_meV_per_formula_unit": [0.0, 4.9, 15.3, 26.1, 30.8, 21.4, 6.2, 21.6, 31.1, 26.2, 15.3, 4.8, 0.0], "largest_force_left_eV_per_A": 0.04}}, "top": {"r²SCAN+rVV10": {"a_A": 3.37, "c_A": 4.616, "c_over_a": 1.369, "mean_u": 0.5574, "least_and_most_buckling_of_a_column_A": [-0.27, -0.26], "volume_per_cation_site_A3": 22.71, "by_element": {"Zn": {"coordination": 4.0, "bond_A": 1.984, "bader_charge_e": 1.28}, "Mg": {"coordination": 4.2, "bond_A": 1.99, "bader_charge_e": 1.74}, "O": {"coordination": 4.1, "bond_A": 1.988, "bader_charge_e": -1.51}}}, "gap_eV": {"r²SCAN+rVV10": 2.52, "HSE06": 3.76}}}}, "lowest_free_path_found": {"search": "PET-MAD relaxed 10 paths, towards 1 reversed state. The one that was kept, by its r²SCAN+rVV10 top, began as the route by the layered hexagonal structure, taken as a moving front. It has 2 high summits in PET-MAD, of which r²SCAN+rVV10 refined 1.", "barrier_meV_per_formula_unit": {"r²SCAN+rVV10": 31.0, "r²SCAN": 37.5, "PBEsol": 35.3, "LDA": 31.6, "HSE06": 45.2}, "note": "Its columns are in step at its top, as at a saddle of uniform reversal, though a single atom can lead the motion there.", "r²SCAN+rVV10": {"barrier_eV_per_cell": 1.49, "columns_at_the_top": {"under a fifth of the way": 0, "on their way": 24, "over four fifths of the way": 0}}, "top": {"r²SCAN+rVV10": {"a_A": 3.37, "c_A": 4.617, "c_over_a": 1.37, "mean_u": 0.5576, "least_and_most_buckling_of_a_column_A": [-0.27, -0.25], "volume_per_cation_site_A3": 22.71, "by_element": {"Zn": {"coordination": 4.0, "bond_A": 1.984, "bader_charge_e": 1.28}, "Mg": {"coordination": 4.2, "bond_A": 1.99, "bader_charge_e": 1.74}, "O": {"coordination": 4.1, "bond_A": 1.988, "bader_charge_e": -1.51}}}, "gap_eV": {"r²SCAN+rVV10": 2.52, "HSE06": 3.77}}}, "changes": {"from": "ZnO, stress-free", "the barrier to uniform reversal by the layered hexagonal structure, in meV per formula unit": {"r²SCAN+rVV10": -76.6, "r²SCAN": -81.2, "PBEsol": -86.3, "LDA": -92.7, "HSE06": -85.8, "methods_agree_on_the_sign": "yes"}, "the barrier on the lowest free path found, in meV per formula unit": {"r²SCAN+rVV10": -35.9, "r²SCAN": -24.4, "PBEsol": -24.5, "LDA": -35.6, "HSE06": -10.5, "methods_agree_on_the_sign": "yes", "note": "The two paths differ in kind, as only one has its rows in step at its top."}, "the polarisation that reverses by the layered hexagonal structure, in μC/cm²": {"r²SCAN+rVV10": -4.8, "r²SCAN": -4.3, "PBEsol": -5.0, "LDA": -5.6, "methods_agree_on_the_sign": "yes"}}, "r²SCAN+rVV10_structure_at_the_top_by_the_layered_hexagonal_structure": {"cell_A": [[10.111, 0.0, 0.0], [0.0, 11.676, 0.0], [0.0, 0.0, 9.231]], "fractional_positions": {"Zn": "0.0029 0.0031 0.9554; 0.1624 0.2530 0.9556; 0.9972 0.9964 0.4588; 0.1705 0.2476 0.4590; 0.9989 0.1672 0.7020; 0.1640 0.4172 0.6978; 0.0037 0.6667 0.2034; 0.9985 0.5023 0.4487; 0.9973 0.6644 0.7110; 0.3302 0.1673 0.1953; 0.4999 0.4206 0.1958; 0.4946 0.2534 0.4491; 0.4984 0.9146 0.2049; 0.5019 0.9196 0.7082; 0.8299 0.2487 0.9555; 0.6683 0.9948 0.4508; 0.8331 0.2499 0.4583; 0.6624 0.1656 0.6966; 0.8354 0.4173 0.7045; 0.6708 0.5038 0.9552; 0.8366 0.9173 0.1952; 0.6634 0.4974 0.4590; 0.8368 0.7522 0.4505; 0.6720 0.6677 0.6968", "Mg": "0.9989 0.1662 0.2139; 0.1695 0.4145 0.2161; 0.0006 0.4966 0.9658; 0.1648 0.7503 0.9536; 0.1651 0.9166 0.2109; 0.1661 0.7486 0.4602; 0.1656 0.9181 0.7026; 0.3329 0.9981 0.9560; 0.5048 0.2501 0.9641; 0.3356 0.0043 0.4577; 0.3356 0.1684 0.7185; 0.5027 0.4148 0.7176; 0.3298 0.4995 0.9535; 0.5028 0.7490 0.9528; 0.3336 0.6669 0.2041; 0.3373 0.5004 0.4600; 0.4985 0.7522 0.4611; 0.3323 0.6663 0.7083; 0.6656 0.0026 0.9634; 0.6681 0.1672 0.2171; 0.8299 0.4147 0.2104; 0.8333 0.7462 0.9640; 0.6649 0.6661 0.2168; 0.8322 0.9170 0.7196", "O": "0.9984 0.9987 0.2377; 0.1678 0.2473 0.2386; 0.0006 0.1651 0.4790; 0.1663 0.4181 0.4733; 0.0012 0.0019 0.7338; 0.1640 0.2519 0.7330; 0.9986 0.1679 0.9940; 0.1686 0.4160 0.9980; 0.9989 0.4992 0.2268; 0.1684 0.7497 0.2389; 0.9987 0.6661 0.4880; 0.1688 0.9169 0.4821; 0.0009 0.4977 0.7453; 0.1656 0.7515 0.7326; 0.0020 0.6648 0.9834; 0.1666 0.9159 0.9894; 0.3330 0.0023 0.2358; 0.4966 0.2525 0.2242; 0.3360 0.1683 0.4990; 0.4999 0.4149 0.4987; 0.3317 0.9990 0.7357; 0.5040 0.2489 0.7467; 0.3324 0.1666 0.9724; 0.5000 0.4197 0.9723; 0.3359 0.5015 0.2385; 0.4972 0.7500 0.2405; 0.3333 0.6665 0.4892; 0.5002 0.9186 0.4860; 0.3311 0.4988 0.7330; 0.5026 0.7488 0.7309; 0.3331 0.6673 0.9811; 0.4993 0.9152 0.9839; 0.6683 0.9969 0.2273; 0.8342 0.2502 0.2405; 0.6624 0.1648 0.4708; 0.8345 0.4177 0.4808; 0.6662 0.0031 0.7443; 0.8307 0.2493 0.7305; 0.6682 0.1667 0.0003; 0.8316 0.4149 0.9917; 0.6643 0.4983 0.2388; 0.8355 0.7511 0.2268; 0.6682 0.6681 0.4725; 0.8317 0.9149 0.4994; 0.6700 0.5026 0.7323; 0.8328 0.7487 0.7452; 0.6652 0.6669 0.9985; 0.8345 0.9164 0.9730"}}, "run_times": ["one route's r²SCAN+rVV10 relaxations and elastic bands in our DFT code, with starts and steps from PET-MAD (96 atoms): 641 s on 4 vCPUs (AMD EPYC).", "a search for paths with PET-MAD, and its r²SCAN+rVV10 saddles in our DFT code (96 atoms): 1,734 s on 8 vCPUs (AMD EPYC).", "a search for paths with PET-MAD, and its r²SCAN+rVV10 saddles in our DFT code (96 atoms): 4,028 s on 16 vCPUs (AMD EPYC).", "r²SCAN+rVV10 single points in our DFT code, with a search for lower electronic states and Bader charges (96 atoms): 359 s on 8 vCPUs (AMD EPYC).", "the phases, bands and saddle relaxed again in r²SCAN, in our DFT code, with steps from PET-MAD (96 atoms): 718 s on 4 vCPUs (AMD EPYC).", "r²SCAN single points in our DFT code, with a search for lower electronic states (96 atoms): 93 s on 8 vCPUs (AMD EPYC).", "the phases, bands and saddle relaxed again in PBEsol, in our DFT code, with steps from PET-MAD (96 atoms): 365 s on 4 vCPUs (AMD EPYC).", "PBEsol single points in our DFT code, with a search for lower electronic states (96 atoms): 84 s on 8 vCPUs (AMD EPYC).", "the phases, bands and saddle relaxed again in LDA, in our DFT code, with steps from PET-MAD (96 atoms): 359 s on 4 vCPUs (AMD EPYC).", "LDA single points in our DFT code, with a search for lower electronic states (96 atoms): 67 s on 8 vCPUs (AMD EPYC).", "HSE06 single points in our DFT code, with a search for lower electronic states (96 atoms): 44 s on one H200.", "r²SCAN+rVV10 single points in our DFT code, with a search for lower electronic states and Berry phases (96 atoms): 127 s on 8 vCPUs (AMD EPYC).", "r²SCAN single points in our DFT code, with a search for lower electronic states and Berry phases (96 atoms): 115 s on 8 vCPUs (AMD EPYC).", "PBEsol single points in our DFT code, with a search for lower electronic states and Berry phases (96 atoms): 96 s on 8 vCPUs (AMD EPYC).", "LDA single points in our DFT code, with a search for lower electronic states and Berry phases (96 atoms): 90 s on 8 vCPUs (AMD EPYC)."]}